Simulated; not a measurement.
{"material": "amorphous Hf₀.₉P₀.₁O₂.₀₅ on SiGe₃", "family": "amorphous insulators on silicon, germanium and other cubic channels", "design": {"channel": "SiGe3", "host": "Hf", "guest": "P", "share": 0.1, "nitrogen": 0}, "what": "one cell of amorphous Hf₀.₉P₀.₁O₂.₀₅", "formula": "Hf32O74P4", "method": "Quenched from the melt with the learned potential PET-MAD, which also gave the vibrations, and relaxed with its cell in r²SCAN (our DFT code). The gap with vibrations is from one snapshot, so its difference from the gap at rest is noisy. A gap is at Γ. It passes over one filled level for every 20 anions, and up to as many empty ones that are spread over fewer than ten atoms. The optical permittivity is from r²SCAN in VASP.", "check_against_measurements": {"summary": "This method failed its check, against internal photoemission from one group on 12 channels and photoemission from seven groups on silicon. Between channels, a change in the insulator's conduction edge over the channel's valence edge was 0.68 eV off (root mean square), where 0.5 was allowed and predicting no change gives 0.70. A change of insulator was 0.69 eV off for electrons, against 0.64, and 0.87 for holes, against 0.92. Without silica, both were about twice as far off as predicting no change. Against internal photoemission, the conduction edges of insulators other than silica lay 0.5 eV too low on silicon, on average, and 0.5 eV too high on germanium. Barriers for holes were 0.7 eV too high on average, and Al₂O₃'s and HfO₂'s on silicon 0.9 to 2.3 eV too high. Nine of the alloy channels weren't compared, SiGe among them. The channel's gap, which the barrier for electrons subtracts, is unchecked, as are the density, the permittivity and the bonds.", "properties": {}}, "caveats": ["By our own rule, a cell is partly crystallised if its cations' strongest Bragg peak is over half a perfect crystal's. Glassy ones have 0.15 to 0.4 of it, and some lie between.", "The hybrid's gaps of these glasses can miss those of real films by about 2 eV either way. Silica's is 9.9 eV against a measured 8.9 (Afanas'ev and Stesmans, 2000)."], "quench_ps": 13.8, "partly_crystallised": false, "density_g_cm3": 7.964, "optical_permittivity_zz": 3.787, "gap_ev": {"r2scan": 4.737, "hse06": 5.866, "dielectric_dependent_pbe0": 6.772, "dielectric_dependent_pbe0_with_vibrations": 6.564}, "cations": {"Hf": {"anions_around": 6.375, "median_bond_angstrom": 2.101}, "P": {"anions_around": 4.0, "median_bond_angstrom": 1.54}}, "largest_force_left_ev_angstrom": 0.027, "structure_from_learned_potential": {"lattice_angstrom": [[11.371, 0.0, 0.0], [0.0, 11.371, 0.0], [0.0, 0.0, 11.371]], "sites_fractional": [["O", 0.9185, 0.8711, 0.7042], ["O", 0.5184, 0.6079, 0.7747], ["O", 0.4699, 0.0722, 0.1328], ["O", 0.5126, 0.9041, 0.2655], ["O", 0.329, 0.9587, 0.9547], ["Hf", 0.8448, 0.0294, 0.5861], ["O", 0.0902, 0.3564, 0.3002], ["O", 0.0824, 0.3416, 0.7769], ["O", 0.6884, 0.475, 0.2768], ["P", 0.0264, 0.2747, 0.3912], ["O", 0.5951, 0.2444, 0.9576], ["Hf", 0.044, 0.5104, 0.8679], ["O", 0.5106, 0.8985, 0.5009], ["O", 0.3999, 0.0861, 0.329], ["Hf", 0.3445, 0.8304, 0.5267], ["O", 0.8381, 0.7404, 0.0953], ["Hf", 0.3305, 0.6087, 0.7354], ["Hf", 0.284, 0.1343, 0.4471], ["Hf", 0.0455, 0.5197, 0.3799], ["Hf", 0.2447, 0.3231, 0.8708], ["Hf", 0.6255, 0.5623, 0.4182], ["O", 0.5843, 0.2351, 0.6441], ["O", 0.2223, 0.5045, 0.8225], ["Hf", 0.4959, 0.0961, 0.9623], ["O", 0.1127, 0.3902, 0.9923], ["O", 0.8796, 0.4409, 0.7617], ["O", 0.5346, 0.4084, 0.4807], ["O", 0.3252, 0.4582, 0.2578], ["O", 0.3363, 0.4045, 0.0231], ["O", 0.9403, 0.0159, 0.4433], ["O", 0.4152, 0.1297, 0.5605], ["Hf", 0.2075, 0.0624, 0.0617], ["O", 0.7575, 0.3154, 0.1392], ["O", 0.9335, 0.6191, 0.2845], ["O", 0.4634, 0.6034, 0.3675], ["O", 0.5428, 0.3549, 0.1608], ["Hf", 0.8849, 0.7575, 0.3969], ["Hf", 0.9265, 0.0406, 0.2731], ["Hf", 0.6833, 0.2857, 0.5095], ["O", 0.8602, 0.2252, 0.8859], ["O", 0.9253, 0.2167, 0.3252], ["O", 0.7576, 0.9482, 0.2544], ["O", 0.292, 0.7761, 0.3637], ["O", 0.6268, 0.5214, 0.9866], ["O", 0.1361, 0.112, 0.8965], ["Hf", 0.0055, 0.6704, 0.1215], ["O", 0.7015, 0.7205, 0.3668], ["Hf", 0.758, 0.8532, 0.7948], ["O", 0.3025, 0.9467, 0.1909], ["O", 0.2809, 0.2085, 0.7247], ["O", 0.011, 0.6296, 0.7258], ["O", 0.3144, 0.3045, 0.4753], ["O", 0.0977, 0.0283, 0.2304], ["Hf", 0.7721, 0.9084, 0.0737], ["Hf", 0.2931, 0.0369, 0.7913], ["O", 0.1544, 0.7605, 0.1848], ["P", 0.5603, 0.6883, 0.6766], ["Hf", 0.417, 0.3004, 0.6448], ["Hf", 0.2914, 0.6398, 0.2464], ["O", 0.2304, 0.9647, 0.465], ["O", 0.9145, 0.5538, 0.9948], ["O", 0.1076, 0.6646, 0.9709], ["Hf", 0.0682, 0.7759, 0.6465], ["Hf", 0.2059, 0.3819, 0.1452], ["O", 0.2036, 0.5623, 0.4261], ["P", 0.423, 0.9963, 0.2314], ["O", 0.595, 0.812, 0.7148], ["O", 0.1071, 0.9156, 0.0024], ["O", 0.3563, 0.6911, 0.0992], ["Hf", 0.5431, 0.0256, 0.6302], ["Hf", 0.6516, 0.9026, 0.3932], ["O", 0.7869, 0.8625, 0.5094], ["O", 0.7525, 0.4491, 0.5309], ["Hf", 0.1435, 0.8792, 0.3218], ["O", 0.3659, 0.9365, 0.6662], ["O", 0.869, 0.0713, 0.1014], ["O", 0.867, 0.925, 0.9209], ["Hf", 0.7634, 0.1877, 0.0168], ["Hf", 0.7553, 0.6325, 0.968], ["O", 0.6748, 0.0626, 0.4909], ["Hf", 0.836, 0.5635, 0.6502], ["Hf", 0.3614, 0.4674, 0.4369], ["Hf", 0.2466, 0.7829, 0.9968], ["O", 0.9877, 0.3727, 0.4779], ["O", 0.4796, 0.0631, 0.7945], ["O", 0.6594, 0.6339, 0.599], ["O", 0.2344, 0.7178, 0.6234], ["Hf", 0.0209, 0.9824, 0.8501], ["O", 0.6812, 0.8009, 0.9533], ["O", 0.9651, 0.8518, 0.2677], ["Hf", 0.5061, 0.3973, 0.9817], ["O", 0.4511, 0.6942, 0.596], ["O", 0.6616, 0.2631, 0.3295], ["O", 0.4251, 0.3652, 0.8177], ["O", 0.1462, 0.9111, 0.7498], ["Hf", 0.9321, 0.266, 0.7358], ["O", 0.0532, 0.8007, 0.47], ["O", 0.3366, 0.1774, 0.9507], ["O", 0.7825, 0.669, 0.7934], ["O", 0.109, 0.1872, 0.4473], ["O", 0.1248, 0.5461, 0.1992], ["O", 0.7103, 0.0035, 0.7146], ["O", 0.2118, 0.2109, 0.1512], ["P", 0.6593, 0.3516, 0.227], ["O", 0.6643, 0.035, 0.0025], ["O", 0.9292, 0.6171, 0.508], ["O", 0.3553, 0.4708, 0.6179], ["O", 0.8289, 0.2171, 0.5905], ["O", 0.3159, 0.7347, 0.8514], ["O", 0.9686, 0.0917, 0.713]]}, "structure_after_r2scan": {"lattice_angstrom": [[11.273, -0.154, -0.34], [-0.154, 11.319, -0.108], [-0.34, -0.108, 11.484]], "sites_fractional": [["O", 0.9212, 0.8645, 0.7123], ["O", 0.521, 0.5966, 0.7682], ["O", 0.4294, 0.087, 0.1272], ["O", 0.5113, 0.9232, 0.2495], ["O", 0.3476, 0.9573, 0.9324], ["Hf", 0.8338, 0.0334, 0.585], ["O", 0.1228, 0.3464, 0.3266], ["O", 0.0694, 0.3383, 0.7751], ["O", 0.7017, 0.4784, 0.2774], ["P", 0.0373, 0.2925, 0.4143], ["O", 0.5959, 0.2361, 0.9684], ["Hf", 0.0379, 0.509, 0.8651], ["O", 0.5065, 0.8995, 0.4998], ["O", 0.3832, 0.0767, 0.3357], ["Hf", 0.3423, 0.8226, 0.5387], ["O", 0.8385, 0.7328, 0.0967], ["Hf", 0.3273, 0.5959, 0.731], ["Hf", 0.2528, 0.1234, 0.4438], ["Hf", 0.0588, 0.5321, 0.3614], ["Hf", 0.2351, 0.3201, 0.8687], ["Hf", 0.6398, 0.5664, 0.4146], ["O", 0.5673, 0.2291, 0.6216], ["O", 0.2176, 0.4979, 0.8168], ["Hf", 0.4995, 0.0789, 0.9599], ["O", 0.1058, 0.3888, 0.9847], ["O", 0.8718, 0.4424, 0.7651], ["O", 0.542, 0.4129, 0.4631], ["O", 0.3171, 0.4673, 0.2462], ["O", 0.3293, 0.3957, 0.0253], ["O", 0.9334, 0.9953, 0.45], ["O", 0.3715, 0.1096, 0.5874], ["Hf", 0.2356, 0.07, 0.0367], ["O", 0.7649, 0.3202, 0.1434], ["O", 0.9379, 0.6437, 0.296], ["O", 0.472, 0.6023, 0.3631], ["O", 0.546, 0.3559, 0.1627], ["Hf", 0.8832, 0.7924, 0.3871], ["Hf", 0.9451, 0.0504, 0.2884], ["Hf", 0.6759, 0.2877, 0.5004], ["O", 0.8509, 0.2239, 0.8967], ["O", 0.9354, 0.2248, 0.3464], ["O", 0.7733, 0.9307, 0.2688], ["O", 0.3196, 0.7921, 0.3627], ["O", 0.6195, 0.5152, 0.9864], ["O", 0.1434, 0.116, 0.8839], ["Hf", 0.003, 0.6557, 0.1201], ["O", 0.6968, 0.7272, 0.3619], ["Hf", 0.7617, 0.8532, 0.7967], ["O", 0.2875, 0.9407, 0.1806], ["O", 0.263, 0.2165, 0.7224], ["O", 0.0126, 0.6245, 0.7251], ["O", 0.3371, 0.2847, 0.4594], ["O", 0.125, 0.054, 0.3103], ["Hf", 0.7889, 0.9056, 0.0805], ["Hf", 0.299, 0.0397, 0.7638], ["O", 0.1586, 0.7263, 0.206], ["P", 0.5595, 0.6784, 0.6735], ["Hf", 0.4012, 0.2926, 0.6463], ["Hf", 0.3269, 0.652, 0.2525], ["O", 0.2293, 0.9515, 0.4851], ["O", 0.9086, 0.5531, 0.9855], ["O", 0.1115, 0.6616, 0.9769], ["Hf", 0.0565, 0.7667, 0.6315], ["Hf", 0.1941, 0.3754, 0.1401], ["O", 0.2221, 0.5749, 0.4082], ["P", 0.4071, 0.0032, 0.2284], ["O", 0.5985, 0.8015, 0.7148], ["O", 0.1268, 0.9189, 0.992], ["O", 0.3687, 0.7068, 0.1015], ["Hf", 0.5399, 0.0336, 0.6265], ["Hf", 0.6403, 0.9039, 0.3912], ["O", 0.7708, 0.8706, 0.5139], ["O", 0.7596, 0.4525, 0.5246], ["Hf", 0.1579, 0.8736, 0.3222], ["O", 0.3905, 0.9166, 0.6813], ["O", 0.8748, 0.0753, 0.1213], ["O", 0.8759, 0.9329, 0.9274], ["Hf", 0.7652, 0.186, 0.0282], ["Hf", 0.7475, 0.6303, 0.9634], ["O", 0.6669, 0.0708, 0.4855], ["Hf", 0.8352, 0.5698, 0.6519], ["Hf", 0.3669, 0.4543, 0.4257], ["Hf", 0.2561, 0.7798, 0.9882], ["O", 0.9943, 0.4067, 0.473], ["O", 0.4874, 0.0844, 0.7896], ["O", 0.6561, 0.6273, 0.5973], ["O", 0.2252, 0.707, 0.6254], ["Hf", 0.0282, 0.978, 0.8413], ["O", 0.6876, 0.8035, 0.951], ["O", 0.9843, 0.8739, 0.2478], ["Hf", 0.4994, 0.3852, 0.9829], ["O", 0.4463, 0.6813, 0.5916], ["O", 0.6708, 0.2628, 0.3241], ["O", 0.4204, 0.3693, 0.8153], ["O", 0.1497, 0.9155, 0.7338], ["Hf", 0.914, 0.2652, 0.7472], ["O", 0.0648, 0.7931, 0.4524], ["O", 0.3487, 0.1812, 0.9415], ["O", 0.7829, 0.6693, 0.7953], ["O", 0.1037, 0.2121, 0.4988], ["O", 0.0692, 0.504, 0.1876], ["O", 0.7082, 0.0027, 0.7118], ["O", 0.1879, 0.2023, 0.1328], ["P", 0.6677, 0.3547, 0.2263], ["O", 0.6635, 0.0272, 0.0238], ["O", 0.9077, 0.674, 0.5319], ["O", 0.3463, 0.4596, 0.603], ["O", 0.8217, 0.2229, 0.591], ["O", 0.3213, 0.7205, 0.8511], ["O", 0.9552, 0.0919, 0.7202]]}, "run_times": ["r²SCAN and HSE06 on the channel's crystal in our DFT code (8 atoms): 227 s on 16 vCPUs (AMD EPYC).", "melt, quench and vibrations of the glass with PET-MAD, 6 runs (110 atoms): 2,249 to 2,726 s each on 4 vCPUs (AMD EPYC).", "r²SCAN relaxation of the glass in our DFT code, 6 runs (110 atoms): 255 to 842 s each on 16 vCPUs (AMD EPYC).", "levels of the glass in our DFT code, once with HSE06 and twice with dielectric-dependent PBE0, 6 runs (110 atoms): 584 to 987 s each on 16 vCPUs (AMD EPYC, Intel Xeon).", "melt and quench of the insulator on the channel with PET-MAD, 10 runs (226 atoms): 733 to 3,907 s each on 16 vCPUs (AMD EPYC, Intel Xeon).", "r²SCAN relaxation of the stack in our DFT code, 10 runs (226 atoms): 285 to 1,036 s each on 16 vCPUs (AMD EPYC, Intel Xeon)."]}